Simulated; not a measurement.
{"formula": "TlBS3", "space_group": "P2_1/c", "property": "large polarons", "method": {"name": "r²SCAN, by Fröhlich's model and Feynman's solution of it, from the band masses, the Born charges and the vibrations at Γ", "program": "dft", "known_error": "In our tests on six simple semiconductors and halides, the electrons' coupling lay within 20% of the value that follows from measurements in five (listed by Devreese, arXiv:cond-mat/0004497) and was half of it in CuCl (whose measured phonon we took from memory), and holes, edges of d or f bands and compounds of Pb, Bi or Po weren't tested."}, "notes": ["Spin–orbit coupling is left out. Where an edge is made of the levels of Tl, other than s levels, it can change that carrier's mass severalfold, and the other values change with the mass.", "Masses are in electron masses, at the polar phonons' energy from each band edge, and α is the Fröhlich coupling. The model leaves out short-range forces, which can trap a carrier whatever its α.", "Here k is in the reciprocal vectors of the cell that is given.", "The remaining notes are on the crystal's structure and ground state.", "The gap in r²SCAN is typically 20 to 30% too narrow, by our tests.", "With spin–orbit coupling a gap in r²SCAN is usually too narrow, so it needn't be nearer the real one than the gap without."], "caution": "Some of these results are doubtful; see the notes after them.", "values": {"electron_frohlich_coupling": null, "electron_polaron_binding_meV": null, "electron_polaron_mass_m_e": null, "hole_frohlich_coupling": null, "hole_polaron_binding_meV": null, "hole_polaron_mass_m_e": null, "mean_longitudinal_polar_phonon_meV": null}, "structure": {"cell": {"a": 6.954, "b": 11.937, "c": 5.796, "beta": 113.43}, "sites": [["Tl", "4e", 0.2485, 0.087, 0.2737], ["B", "4e", 0.1997, 0.7298, 0.1416], ["S", "4e", 0.0347, 0.6967, 0.7973], ["S", "4e", 0.31, 0.5962, 0.3299], ["S", "4e", 0.4441, 0.6816, 0.6694]], "relaxed_in": "r²SCAN", "starting_structure": "a measured one from the Crystallography Open Database"}, "ground_state": {"method": "r²SCAN", "program": "dft", "energy_above_hull_meV_per_atom": 8, "magnetic_order": "none"}, "notes_on_the_results": {"notes": ["A polar vibration is so soft that the coupling depends on small errors in the forces. The lowest polar one lies at 23 cm⁻¹, and its kinetic energy is 92% Tl. Adding (2.5 meV)² to the square of each vibration's energy changes the coupling by more than our limit of 8%.", "ε∞ is 5.85 and ε₀ is 19.6, and 1/ε∞ − 1/ε₀, as a mean over directions, is 0.119. The longitudinal polar modes that screen most lie between 8 and 28 meV. One mean stands for them only roughly. Of all this, only ε∞ counts as a value.", "Electrons, at a point near k = (0.12, 0.03, 0.29): the conductivity mass is 0.54, and α uses ⟨√m⟩² = 0.56. Summed over the polar modes, α is 3.14, and with a mean phonon of 12 meV the length √(ħ/2mω) is 23.5 Å. The polaron is bound by 40.3 meV, and its mass is 1.1. None of these numbers for the electrons counts as a value, since they rest on that soft vibration.", "Holes, at Γ: the conductivity mass is 1.5, and α uses ⟨√m⟩² = 1.7. Summed over the polar modes, α is 5.30, and with a mean phonon of 12 meV the length √(ħ/2mω) is 13.6 Å. The polaron is bound by 70.1 meV, and its mass is 12. With the band's anisotropy, the coupling is taken to add to the polaron's mass as α = 6.16 would in a round band. By direction and band, the masses run from about 0.85 to 3.7 or more, so one mass stands for them only roughly. The polaron's mass is unsure, since at so strong a coupling it rises steeply with any error in α, and the carrier may trap itself. None of these numbers for the holes counts as a value, since they rest on that soft vibration."]}, "run_times": {"this_property": ["r²SCAN DFPT Γ-point phonons, permittivity and Born charges with their ground state (20 atoms, 40 k-points, further k-points of its own for the field's response): 78 s on 16 vCPUs (AMD EPYC).", "r²SCAN DFPT Γ-point phonons with their ground state (20 atoms, 132 k-points): 86 s on 16 vCPUs (AMD EPYC).", "r²SCAN single point with band energies, 2 runs (20 atoms, 24 k-points): 12 s (bands at 105 k-points) and 20 s (bands at 393 k-points) on 16 vCPUs (AMD EPYC).", "r²SCAN single point with band energies (20 atoms, 24 k-points, bands at 1 k-point): 10 s on 4 vCPUs (AMD EPYC).", "Together these used 53 vCPU-minutes."]}}